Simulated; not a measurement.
{"material": "NbRh₃ on ZnS(110)", "family": "metallic compounds on III–V and II–VI semiconductors", "design": {"semiconductor": "ZnS", "face": "(110)", "contact": "NbRh3"}, "name": "NbRh₃ on ZnS(110)", "semiconductor": "ZnS", "semiconductor_face": "(110)", "contact": "NbRh3", "contact_structure": "relaxed from COD 1539040", "contact_space_group": "Pm-3m", "spin": "none, so any magnetic order is left out", "terminating_element": null, "segregated_element": null, "method": "Periodic cells of alternating semiconductor and contact, each with two interfaces and its own orientation of the contact, which takes the strain. The learned potential PET-MAD chose each cell's endings and arrangement. Our DFT code then relaxed all but the semiconductor's middle in r²SCAN (PAW, 480 eV). A barrier joins r²SCAN's Fermi level to the bulk's HSE06 band edges through the electrostatic potential in that middle, with spin–orbit coupling in the valence edge. It and the interface energy are means of the cell's two interfaces. The interface energy is against the bulk semiconductor and the strained contact, whose strain energy is the learned potential's, at the chemical potentials given, which are in the middle of any range that is left free, and against the pure element for any added atoms. That with no reservoir has each cell at the potentials that favour it least, of those that the two crystals allow. A relaxation has settled once its forces are under 0.12 eV/Å and the next step promises under 0.03 eV, or once they are under 0.35 eV/Å and two steps have gained under 0.03 eV.", "check_against_measurements": {"summary": "This method failed its comparison with measurements on such contacts. Against 47 published barriers of cleanly laid contacts on III–V crystals, nearly all pure metals and two on an antimony-covered face, it was 0.30 eV off (root mean square), and 0.19 eV too low on average. The difference between two contacts on one crystal was 0.22 eV off, which is worse than the 0.17 eV of predicting none, though the difference between two semiconductors under one metal did beat that. These compounds, the ordered alloys and interface energies are unchecked. So these values are this method's, and aren't known to be a real contact's.", "properties": {}}, "notes": ["with one cell, the barrier is that of the arrangement found, and another search could give a different one", "every interface is clean and at 0 K; the search lets the outer 3 to 4 Å of each crystal mix, which for a reactive metal can take up most or all of the contact, as that may be only 11 Å thick", "the search is short and can miss the lowest arrangement, and the barriers have no image lowering or band bending", "the k-mesh is shifted to leave out the zone's centre, so states at a band's very edge aren't sampled; a negative barrier means that the Fermi level lies in the band, and its size is rough", "VASP supplied the band edges' small steps from the k-mesh to the true extrema, and the spin–orbit shift", "the comparison with measurements above has no II–VI crystal; in a separate one, electron barriers on ZnS, ZnTe and CdTe were nearly 0.4 eV too low"], "caution": "Some of these results are doubtful; see the notes after them.", "electron_barrier_eV": 1.3, "hole_barrier_eV": 2.06, "hse06_band_gap_eV": 3.36, "interface_energy_J_per_m2": 1.17, "interface_energy_with_no_reservoir_J_per_m2": 1.93, "values_are": "means over the cells", "cells_without_a_result": 0, "barrier_standard_error_eV": 0.14, "barrier_standard_error_is": "from the difference between a cell's two interfaces", "chemical_potentials_against_the_elements_eV": {"Zn": -0.98, "S": -0.98, "Nb": -1.15, "Rh": -0.38}, "cells": [{"contact_face": "(110)", "contact_strains_percent": [-1.5, -1.5], "area_angstrom2": 41.1, "formula": "Nb10Rh30S28Zn24", "electron_barrier_eV": 1.3, "hole_barrier_eV": 2.06, "interface_energy_J_per_m2": 1.17, "rough_electron_barriers_at_the_semiconductors_upper_and_lower_faces_from_the_field_in_its_middle_eV": [1.16, 1.45], "k_mesh": [4, 4, 1], "largest_force_eV_per_angstrom": 0.094, "relaxation_settled": true, "thickest_mixed_layer_angstrom": 0.0, "contact_atoms": 40, "contact_atoms_over_3.6_angstrom_from_the_semiconductors": 24, "structure_from_the_learned_potential": {"lattice_angstrom": [[3.81, 5.388, 0.0], [-3.81, 5.388, 0.0], [0.016, -4.109, 38.53]], "species": ["Rh", "Rh", "Rh", "Rh", "Nb", "Nb", "Rh", "Rh", "Rh", "Rh", "Rh", "Rh", "S", "S", "S", "S", "Zn", "Zn", "Zn", "Zn", "S", "S", "Zn", "Zn", "S", "S", "S", "S", "Zn", "Zn", "S", "S", "Zn", "Zn", "S", "S", "Zn", "Zn", "S", "S", "Zn", "Zn", "S", "S", "Zn", "Zn", "S", "S", "Zn", "Zn", "S", "S", "Zn", "Zn", "S", "S", "Zn", "Zn", "Zn", "Zn", "S", "S", "S", "S", "Nb", "Nb", "Rh", "Rh", "Rh", "Rh", "Rh", "Rh", "Rh", "Rh", "Nb", "Nb", "Rh", "Rh", "Rh", "Rh", "Nb", "Nb", "Rh", "Rh", "Rh", "Rh", "Rh", "Rh", "Nb", "Nb", "Rh", "Rh"], "cartesian_positions_angstrom": [[-0.02, 2.437, -16.736], [-0.02, 7.825, -16.736], [-0.02, 10.507, -16.695], [-0.02, 5.119, -16.695], [-1.927, 6.468, -15.413], [1.883, 6.468, -15.413], [-1.923, 3.769, -15.314], [1.887, 3.769, -15.314], [-0.02, 7.795, -14.042], [-0.02, 2.407, -14.042], [-0.017, 5.058, -13.923], [-0.017, 10.446, -13.923], [-1.909, 6.491, -12.998], [1.9, 6.491, -12.998], [0.002, 9.442, -11.564], [0.002, 4.054, -11.564], [-1.902, 8.184, -11.274], [1.908, 8.184, -11.275], [-0.001, 10.777, -9.593], [-0.001, 5.389, -9.593], [-1.905, 6.729, -9.488], [1.904, 6.729, -9.488], [-1.904, 8.085, -7.586], [1.906, 8.084, -7.586], [0.0, 4.047, -7.657], [0.001, 9.435, -7.657], [-1.905, 6.728, -5.701], [1.905, 6.728, -5.701], [-3.81, 5.379, -5.727], [-0.0, 5.379, -5.727], [0.0, 9.429, -3.81], [0.0, 4.041, -3.81], [1.905, 2.694, -3.81], [1.905, 8.082, -3.81], [-1.905, 6.735, -1.905], [1.905, 6.735, -1.905], [0.0, 0.0, -1.905], [0.0, 5.388, -1.905], [0.0, 9.429, 0.0], [0.0, 4.041, 0.0], [-1.905, 8.082, 0.0], [-1.905, 2.694, 0.0], [-1.905, 6.735, 1.905], [1.905, 6.735, 1.905], [-3.81, 5.388, 1.905], [0.0, 5.388, 1.905], [0.0, 9.429, 3.81], [0.0, 4.041, 3.81], [1.905, 2.694, 3.81], [-1.905, 2.694, 3.81], [-1.904, 6.74, 5.743], [1.906, 6.741, 5.743], [-3.808, 5.391, 5.694], [0.002, 5.391, 5.694], [0.002, 4.035, 7.604], [0.002, 9.423, 7.604], [1.906, 8.086, 7.653], [-1.904, 8.086, 7.653], [0.006, 5.428, 9.447], [0.006, 10.816, 9.447], [1.91, 6.744, 9.616], [-1.9, 6.744, 9.616], [0.002, 9.116, 11.148], [0.002, 3.728, 11.148], [-1.907, 7.62, 12.114], [1.903, 7.62, 12.114], [-1.909, 5.079, 12.242], [1.901, 5.079, 12.242], [-0.004, 9.054, 13.514], [-0.004, 3.666, 13.514], [-0.002, 6.392, 13.523], [-0.002, 1.004, 13.523], [1.902, 7.738, 14.885], [-1.908, 7.738, 14.885], [-1.909, 5.058, 14.946], [1.901, 5.059, 14.946], [-0.004, 1.014, 16.283], [-0.004, 6.402, 16.283], [-0.003, 9.093, 16.278], [-0.003, 3.705, 16.278], [-1.909, 7.746, 17.673], [1.901, 7.746, 17.673], [1.902, 5.049, 17.679], [-1.908, 5.049, 17.679], [-0.004, 9.091, 19.047], [-0.004, 3.703, 19.047], [-0.004, 6.392, 19.056], [-0.004, 1.004, 19.056], [-1.909, 5.059, 20.475], [1.901, 5.059, 20.475], [-1.908, 7.744, 20.4], [1.901, 7.744, 20.4]]}, "structure_relaxed_in_r2scan": {"lattice_angstrom": [[3.81, 5.388, 0.0], [-3.81, 5.388, 0.0], [0.01, -4.127, 38.505]], "species": ["Rh", "Rh", "Rh", "Rh", "Nb", "Nb", "Rh", "Rh", "Rh", "Rh", "Rh", "Rh", "S", "S", "S", "S", "Zn", "Zn", "Zn", "Zn", "S", "S", "Zn", "Zn", "S", "S", "S", "S", "Zn", "Zn", "S", "S", "Zn", "Zn", "S", "S", "Zn", "Zn", "S", "S", "Zn", "Zn", "S", "S", "Zn", "Zn", "S", "S", "Zn", "Zn", "S", "S", "Zn", "Zn", "S", "S", "Zn", "Zn", "Zn", "Zn", "S", "S", "S", "S", "Nb", "Nb", "Rh", "Rh", "Rh", "Rh", "Rh", "Rh", "Rh", "Rh", "Nb", "Nb", "Rh", "Rh", "Rh", "Rh", "Nb", "Nb", "Rh", "Rh", "Rh", "Rh", "Rh", "Rh", "Nb", "Nb", "Rh", "Rh"], "cartesian_positions_angstrom": [[-0.015, 2.432, -16.72], [-0.015, 7.82, -16.72], [-0.015, 10.509, -16.702], [-0.015, 5.121, -16.702], [-1.922, 6.467, -15.396], [1.888, 6.467, -15.396], [-1.92, 3.772, -15.337], [1.89, 3.772, -15.337], [-0.016, 7.8, -14.021], [-0.016, 2.412, -14.021], [-0.015, 5.09, -13.888], [-0.015, 10.478, -13.888], [-1.913, 6.48, -12.98], [1.897, 6.48, -12.98], [-0.003, 9.434, -11.559], [-0.003, 4.046, -11.559], [-1.908, 8.166, -11.291], [1.902, 8.166, -11.291], [-0.002, 10.768, -9.607], [-0.002, 5.38, -9.607], [-1.907, 6.721, -9.478], [1.903, 6.721, -9.478], [-1.906, 8.081, -7.594], [1.904, 8.081, -7.594], [-0.001, 4.044, -7.654], [-0.001, 9.432, -7.654], [-1.905, 6.729, -5.702], [1.905, 6.729, -5.702], [-3.81, 5.377, -5.736], [-0.0, 5.377, -5.736], [0.0, 9.429, -3.81], [0.0, 4.041, -3.81], [1.905, 2.694, -3.81], [1.905, 8.082, -3.81], [-1.905, 6.735, -1.905], [1.905, 6.735, -1.905], [0.0, 0.0, -1.905], [0.0, 5.388, -1.905], [0.0, 9.429, 0.0], [0.0, 4.041, 0.0], [-1.905, 8.082, 0.0], [-1.905, 2.694, 0.0], [-1.905, 6.735, 1.905], [1.905, 6.735, 1.905], [-3.81, 5.388, 1.905], [0.0, 5.388, 1.905], [0.0, 9.429, 3.81], [0.0, 4.041, 3.81], [1.905, 2.694, 3.81], [-1.905, 2.694, 3.81], [-1.905, 6.741, 5.733], [1.905, 6.741, 5.733], [-3.81, 5.394, 5.7], [-0.0, 5.394, 5.7], [-0.001, 4.033, 7.59], [-0.001, 9.421, 7.59], [1.904, 8.079, 7.664], [-1.906, 8.079, 7.664], [-0.001, 5.43, 9.442], [-0.001, 10.818, 9.442], [1.903, 6.744, 9.605], [-1.907, 6.744, 9.605], [-0.004, 9.161, 11.17], [-0.004, 3.773, 11.17], [-1.911, 7.633, 12.134], [1.899, 7.633, 12.134], [-1.91, 5.051, 12.217], [1.9, 5.051, 12.217], [-0.004, 9.096, 13.545], [-0.004, 3.708, 13.545], [-0.005, 6.411, 13.48], [-0.005, 1.023, 13.48], [1.9, 7.733, 14.884], [-1.91, 7.733, 14.884], [-1.911, 5.066, 14.944], [1.899, 5.066, 14.944], [-0.006, 1.006, 16.299], [-0.006, 6.394, 16.299], [-0.006, 9.088, 16.281], [-0.006, 3.7, 16.281], [-1.91, 7.735, 17.671], [1.9, 7.735, 17.671], [1.899, 5.044, 17.672], [-1.911, 5.044, 17.672], [-0.006, 9.083, 19.055], [-0.006, 3.695, 19.055], [-0.005, 6.387, 19.054], [-0.005, 0.999, 19.054], [-1.911, 5.045, 20.454], [1.899, 5.045, 20.454], [-1.91, 7.742, 20.399], [1.9, 7.742, 20.399]]}}], "notes_on_the_results": {"notes": ["in cell 1 the two interfaces together are rich in the semiconductor's anions, as the search could choose among a face's endings and add atoms; a real contact with fewer to draw on could have another barrier", "the search could add or remove atoms at the chemical potentials given, as if from a reservoir, and the interface energy includes what that gained; had the two crystals been their only source, with pure elements left over, the same cells would give 1.93 J/m², or less if those elements reacted in turn", "the calculated gap is 0.2 to 0.4 eV narrower than the measured one"]}, "run_times": ["structure search with the learned potential PET-MAD, 3 runs (92 to 148 atoms): 332 to 746 s each on 16 vCPUs (AMD EPYC, Intel Xeon).", "r²SCAN relaxation in our DFT code (92 atoms): 47 s on 16 vCPUs (AMD EPYC).", "r²SCAN single point in our DFT code (92 atoms): 200 s on 16 vCPUs (AMD EPYC)."]}